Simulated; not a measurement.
{"formula": "Ta6MoPt", "space_group": "I4/mmm", "property": "surface energy and work function", "of": {"face": "(0 0 1)", "terminations": ["MoPt, with 2 Ta at 1.63 Å beneath it as cut", "2 Ta, with 2 Ta at 1.68 Å and 2 Ta at 3.36 Å beneath it as cut"]}, "method": {"name": "r²SCAN on a slab", "program": "dft", "known_error": "In our r²SCAN tests, work functions were 0.2 eV too low on average and up to 0.7 (37 faces of 16 crystals), and five elements' mean surface energies within 21% of measurement; compounds' are untested."}, "notes": ["The surface stress is rough: in our test on one face of a metal, it went from 0.8 to 1.9 N/m with the mesh and the thickness.", "The cut breaks 24.0 Ta–Mo (2.80 to 3.29 Å), 24.0 Ta–Pt (2.80 to 3.34 Å) and 9.6 Ta–Ta (3.26 Å) bonds per nm², for the two new faces together.", "The slab's two sides differ, so its energy and stress are their means, and any pair of numbers is in the order of the terminations.", "The slab is bare and stoichiometric. A learned potential (PET-OMat) chose its cut and starting positions, from which r²SCAN relaxed it, with its middle held. A reconstruction may have been missed, and no other thickness was tried.", "The values leave out spin–orbit coupling."], "values": {"mean_surface_energy_J_per_m2": 3.05, "work_function_eV": [4.08, 3.88], "mean_tensile_surface_stress_averaged_over_directions_N_per_m": 0.9, "outer_atoms_move_out_from_slab_middle_A": [{"Mo": -0.18, "Pt": -0.22}, {"Ta": -0.17}]}, "structure": {"cell": {"a": 4.565, "c": 13.246}, "sites": [["Ta", "4e", 0, 0, 0.2481], ["Ta", "8g", 0, 0.5, 0.1231], ["Mo", "2a", 0, 0, 0], ["Pt", "2b", 0, 0, 0.5]], "relaxed_in": "r²SCAN", "starting_structure": "a calculated one from the Alexandria database", "slab": {"atoms": 16, "thickness_A": 13.2, "surface_cell": {"a": 4.56, "b": 4.56, "gamma": 90.0}}}, "ground_state": {"method": "r²SCAN", "program": "dft", "energy_above_hull_meV_per_atom": 46, "magnetic_order": "none"}, "notes_on_the_results": {"notes": ["Another cut of this face gives 2.89 J/m²."]}, "run_times": {"this_property": ["The learned potential PET-OMat, first guess at the structure, which DFT may not use (8 atoms): 12 s on 4 vCPUs (AMD EPYC).", "The learned potential PET-OMat, screening and relaxations of candidate slabs, 3 runs (at most 112 atoms): from 31 s (1 face) to 1.9 min (14 faces) on 16 vCPUs, summing to 3.0 min.", "r²SCAN relaxation in a fixed cell, 5 runs (cell with vacuum): from 26 s (16 atoms, 64 k-points, 4 steps) to 2.4 min (48 atoms, 24 k-points, 6 steps) on 16 vCPUs, summing to 5.5 min.", "r²SCAN single point, 8 runs: from 19 s (16 atoms, 810 k-points) to 2.5 min (40 atoms, 81 k-points, cell with vacuum) on 16 vCPUs, summing to 10 min.", "r²SCAN single point, 2 runs: 2.1 min (16 atoms, 144 k-points, cell with vacuum) and 2.2 min (8 atoms, 1,440 k-points) on 4 vCPUs (Intel Xeon).", "Together these used 5.3 vCPU-hours.", "These runs were for 5 cuts of its faces together."]}}